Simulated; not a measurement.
{"formula": "Y2NiIr", "space_group": "P2_1/m", "property": "relaxed structure and formation energy", "method": {"name": "r²SCAN", "program": "our DFT code", "known_error": "On alloys and other crystals with few anions or none in our tests, it missed measured formation enthalpies by 0.05 eV per atom and volumes by 1.5% on average. Its competing phases and elements may have used one too. Put on one zero, their energies agreed within 0.13 meV per atom in nine of ten, but about one magnetic run in fifty ended in another state."}, "notes": ["A learned potential took the relaxation's first steps, and DFT finished it. No distortion of lower symmetry was looked for, except any that an order of spins or orbitals brings, so the crystal may be unstable against one.", "The values with spin–orbit coupling rest on a further run, with no atom moved. All the others leave it out. In our tests on six compounds, our DFT code and VASP differed by 0.01 eV per atom on average in the coupling's effect on the formation energy.", "The hull is built from a list of measured and predicted phases of these elements, in the same method. Most of those were relaxed by a learned potential and then loosely by DFT, which in a few left the potential's cell as it was.", "In our tests the cohesive energies of 22 transition metals missed by 0.4 eV per atom on average, and a compound carries its elements' errors in proportion.", "The states at the Fermi level are averaged over about 0.1 eV.", "A label such as Y1 counts that element's sites, in the structure's order.", "The formation energy is relative to hcp Y (ferromagnetic in r²SCAN, unlike the real metal; the moments lower it by about 40 meV per atom), ferromagnetic fcc Ni and fcc Ir."], "caution": "Some of these results are doubtful; see the notes after them.", "values": {"formation_energy_eV_per_atom": -0.664, "energy_above_hull_meV_per_atom": 6, "cohesive_energy_eV_per_atom": 5.67, "band_gap_eV": 0.0, "states_at_fermi_level_per_eV_per_atom": 0.51, "unenhanced_sommerfeld_coefficient_mJ_per_K2_per_mol_of_atoms": 1.19, "density_g_per_cm3": 8.54, "volume_Å3_per_atom": 20.84, "magnetic_order": "none", "formation_energy_with_spin_orbit_eV_per_atom": -0.652, "band_gap_with_spin_orbit_eV": 0.0, "states_at_fermi_level_with_spin_orbit_per_eV_per_atom": 0.53, "dimensions_of_bonding": 3, "is_polar": false, "nearest_neighbours_Å": {"Ni–Ir": 2.53, "Y–Ir": 2.88}, "neighbours": {"Y1": "4 Ir (2 at 2.90, 1 at 3.01 and 1 at 3.02 Å), 3 Ni (2 at 2.94 and 1 at 3.00 Å) and 6 Y (2 at 3.57, 2 at 3.60 and 2 at 3.65 Å)", "Y2": "3 Ir (2 at 2.88 and 1 at 2.99 Å), 4 Ni (2 at 2.91, 1 at 2.97 and 1 at 3.00 Å) and 6 Y (2 at 3.60, 2 at 3.63 and 2 at 3.64 Å)", "Ni": "2 Ir at 2.53 Å (106° apart) and 7 Y at 2.91 to 3.00 Å", "Ir": "2 Ni at 2.53 Å (106° apart) and 7 Y at 2.88 to 3.02 Å"}, "lowest_mixture_of_other_formulas": [{"formula": "Y5Ir3", "space_group": "P4/ncc", "share_of_atoms": 0.583, "formation_energy_eV_per_atom": -0.832, "structure_is_from": "the Materials Project"}, {"formula": "Y15Ni32", "space_group": "F-43m", "share_of_atoms": 0.228, "formation_energy_eV_per_atom": -0.371, "structure_is_from": "the Materials Project"}, {"formula": "Y2Ni3Ir", "space_group": "R-3m", "share_of_atoms": 0.189, "formation_energy_eV_per_atom": -0.533, "structure_is_from": "Alexandria"}], "energy_above_that_mixture_meV_per_atom": 6}, "structure": {"cell": {"a": 5.628, "b": 4.047, "c": 7.805, "beta": 110.33}, "sites": [["Y", "2e", 0.2123, 0.25, 0.4316], ["Y", "2e", 0.215, 0.25, 0.9252], ["Ni", "2e", 0.6466, 0.25, 0.7887], ["Ir", "2e", 0.642, 0.25, 0.284]], "relaxed_in": "r²SCAN", "before_relaxation": {"source": "a calculated one from the Open Quantum Materials Database", "space_group": "P2_1/m", "cell": {"a": 5.627, "b": 4.086, "c": 7.818, "beta": 110.31}, "sites": [["Y", "2e", 0.2119, 0.25, 0.4319], ["Y", "2e", 0.2149, 0.25, 0.925], ["Ni", "2e", 0.6497, 0.25, 0.7894], ["Ir", "2e", 0.6438, 0.25, 0.2844]]}}, "notes_on_the_results": {"notes": ["Learned potentials relaxed some other structures of this formula and put them higher, and DFT didn't calculate them, so one may still be lower. The nearest is in space group Fm-3m, and is estimated to lie about 35 meV per atom higher.", "The relaxed crystal is itself among the listed phases, one from OQMD.", "No lower state came from starting with parallel or opposed spins."]}, "run_times": {"relaxation_and_ground_state": ["The learned potential PET-OMat, first guess at the structure, which DFT may not use (8 atoms): 7 s on 4 vCPUs (AMD EPYC).", "Our DFT code, r²SCAN single point, 7 runs (8 atoms): from 11 s (240 k-points, light settings) to 37 s (200 k-points, spin-polarised, light settings) on 4 vCPUs (AMD EPYC), summing to 2.6 min.", "Our DFT code, r²SCAN single point, 5 runs: from 9 s (8 atoms, 560 k-points) to 19 s (16 atoms, 120 k-points, spin-polarised, light settings) on 16 vCPUs (AMD EPYC), summing to 79 s.", "Our DFT code, r²SCAN relaxation, 2 runs (8 atoms, 6 steps): 17 s (240 k-points) and 27 s (560 k-points) on 16 vCPUs (AMD EPYC).", "Our DFT code, r²SCAN single point with band energies (8 atoms, 270 k-points, bands at 378 k-points): 15 s on 16 vCPUs (AMD EPYC).", "Our DFT code, r²SCAN single point with density of states (8 atoms, 120 k-points, 960-point k-mesh for the density of states): 13 s on 16 vCPUs (AMD EPYC).", "Our DFT code, r²SCAN+SOC single point with density of states (8 atoms, 120 k-points, 960-point k-mesh for the density of states): 37 s on 16 vCPUs (AMD EPYC).", "Together these used 61 vCPU-minutes."]}}